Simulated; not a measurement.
{"formula": "Yb2FeAl3", "space_group": "R-3m", "property": "electric field gradients and quadrupole couplings", "method": {"name": "r²SCAN", "program": "dft", "known_error": "In our tests on 74 crystals, none a known magnet or with a U, 83 quadrupole couplings lay typically 10% from the measured ones, but small ones can be far off, and in four salts with nearly degenerate d orbitals Fe's Mössbauer splittings were mostly 1.6 to 3 times too large."}, "notes": ["The gradients are for atoms at rest. Vzz is the tensor's principal value of largest size. A coupling is the size of eQVzz/h, for the isotope's tabulated quadrupole moment Q (Stone, IAEA, INDC(NDS)-0833, 2021).", "Spin–orbit coupling is left out, which can move the gradients at and beside Yb. In our tests it moved some heavy elements' by next to nothing, and Bi's in Bi₂Se₃ by over half.", "The gradients are those of the magnetic state, whose order, uneven filling of the orbitals or slight distortion can give a site a gradient or an asymmetry that the structure's symmetry forbids. Where it makes a site's atoms differ, the largest is given. An NQR line leaves out the hyperfine field of that order, which would split it.", "The remaining notes are on the crystal's structure and ground state.", "r²SCAN binds trivalent Yb too weakly, by about 0.6 eV for each Yb atom beyond its usual error, and divalent YbCl₂ by 0.4, in our tests against measurement. It also puts Yb's filled 4f levels too high, which narrows the gap of a compound of divalent Yb or closes it. r²SCAN puts the magnetic metals Cr, Fe and Co too low in energy beside many of their compounds, so one that has been made can seem unstable, most of all where that element is among its competing phases.", "r²SCAN can give a metal moments that are too large, or that the real one lacks, and can choose the wrong order."], "caution": "Some of these results are doubtful; see the notes after them.", "values": {"sites": {"Yb": {"Vzz_1e21_V_per_m2": null}, "Fe": {"Vzz_1e21_V_per_m2": -1.08, "asymmetry": 0.0}, "Al": {"Vzz_1e21_V_per_m2": -1.49, "asymmetry": 0.68, "Vzz_axis": "at 24° to its shortest bond (to Fe)", "isotope": "27Al", "quadrupole_coupling_size_MHz": 5.27, "highest_NQR_line_MHz": 1.47}}}, "structure": {"cell": {"a": 5.526, "c": 12.956}, "sites": [["Yb", "6c", 0, 0, 0.3756], ["Fe", "3a", 0, 0, 0], ["Al", "9d", 0.5, 0, 0.5]], "relaxed_in": "r²SCAN", "starting_structure": "a guess, made by putting other elements into another crystal's structure, and relaxing or resizing it with learned potentials"}, "ground_state": {"method": "r²SCAN", "program": "dft", "energy_above_hull_meV_per_atom": 9, "magnetic_order": "ferromagnetic"}, "notes_on_the_results": {"notes": ["In 10²¹ V/m², Vzz comes out as +9.41 (asymmetry 0.00) at Yb. That isn't given as a value, since the f shell may be partly filled, and this calculation can't be relied on for which of its orbitals are filled.", "By Löwdin's projections, Al's p orbital along the axis of Vzz holds 0.89 electrons, and the two across it 0.72 each on average. These counts move charge from anions to cations, so they compare only between sites with like neighbours, and to about 0.03 electron. In our tests an imbalance of under 0.2 electron followed the gradient poorly.", "At Fe, a coarser mesh of k-points may change the gradient by up to a quarter, or by 0.04 × 10²¹ V/m² where it is small.", "The remaining notes are on the crystal's structure and ground state.", "Another structure of this formula, one built by analogy with a form of Tm₂FeAl₃, in space group P6_3/mmc, lies 8 meV per atom below the crystal.", "Spin–orbit coupling takes the ground state's density of states at the Fermi level from 0.77 to 1.52 per eV per atom. So large a change may come from a sharp peak, and is then unreliable."]}, "run_times": {"this_property": ["r²SCAN single point with electric field gradients, 2 runs (6 atoms, spin-polarised): 36 s (15×15×15 k-mesh) and 39 s (12×12×12 k-mesh) on 16 vCPUs.", "r²SCAN single point (6 atoms, 1,024 k-points, spin-polarised): 41 s on 4 vCPUs (AMD EPYC).", "Together these used 23 vCPU-minutes."]}}